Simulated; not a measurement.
{"formula": "Nd6WO12", "space_group": "R-3", "property": "relaxed structure and formation energy", "method": {"name": "r²SCAN", "program": "our DFT code", "known_error": "On compounds of trivalent lanthanides with 4f in the core in our tests, it missed measured volumes by 1.5% and five formation enthalpies by 0.1 eV per atom on average. Its competing phases and elements may have used any of our builds. Put on one zero, their energies agreed within 0.13 meV per atom in nine of ten, but about one magnetic run in fifty ended in another state."}, "notes": ["A learned potential took the relaxation's first steps, and DFT finished it. No distortion of lower symmetry was looked for, except any that an order of spins or orbitals brings, so the crystal may be unstable against one.", "The values with spin–orbit coupling rest on a further run, with no atom moved. All the others leave it out. In our tests on six compounds, our DFT code and VASP differed by 0.01 eV per atom on average in the coupling's effect on the formation energy.", "The hull is built from a list of measured and predicted phases of these elements, in the same method. Most of those were relaxed by a learned potential and then loosely by DFT, which in a few left the potential's cell as it was.", "A label such as O1 counts that element's sites, in the structure's order.", "The formation energy is relative to double hcp Nd, bcc W and O₂ molecules.", "Our list of phases has no other structure of this formula, so none was compared.", "Nd is calculated as trivalent, with its 4f electrons held in the core, so their moment and levels are left out. Its PAW file is pslibrary's, regenerated with an added f projector that was set by agreement with VASP.", "Holding 4f in the core leaves false steps in formation energy from one lanthanide to the next. In our tests against measurement, and relative to La₂O₃, the sesquioxides in plain r²SCAN are bound too weakly by 0.4 eV for each Pr, 0.25 for Nd and 0.1 for Sm, and too strongly by up to 0.1 for Tb to Er and 0.2 for Tm. Gd's and Lu's, with 4f in the valence, are 0.15 and 0.2 too weak on that scale. The steps are smaller in alloys. The energy above the hull mostly cancels these steps. A frozen 4f shell overstates the lanthanides' contraction. In our r²SCAN tests against measured cells, insulators' volumes were typically 2% too large with Pr or Nd and 1 to 2% too small with Dy to Tm, against 0.5% too large with Y, La or Lu.", "The gap in r²SCAN is usually too narrow, but the 4f levels that are left out, above all Pr's and Tb's, can really lie inside a wide gap, and make the real one narrower still.", "With spin–orbit coupling a gap in r²SCAN is usually too narrow, so it needn't be nearer the real one than the gap without.", "Its values with spin–orbit coupling are our DFT code's without it, plus the changes that VASP finds in r²SCAN, since our DFT code can't add it with our PAW files that hold 4f electrons in the core."], "values": {"formation_energy_eV_per_atom": -3.441, "energy_above_hull_meV_per_atom": 0, "band_gap_eV": 3.37, "gap_is_direct": false, "least_direct_gap_eV": 3.41, "density_g_per_cm3": 7.14, "volume_Å3_per_atom": 15.2, "magnetic_order_without_4f_moments": "none", "formation_energy_with_spin_orbit_eV_per_atom": -3.427, "band_gap_with_spin_orbit_eV": 3.25, "least_direct_gap_with_spin_orbit_eV": 3.29, "dimensions_of_bonding": 3, "is_polar": false, "nearest_neighbours_Å": {"W–O": 1.95, "Nd–O": 2.3}, "neighbours": {"Nd": "7 O at 2.30 to 2.74 Å", "W": "6 O at 1.95 Å [WO₆ octahedron, angles 86 to 94°]", "O1": "4 Nd at 2.30 to 2.37 Å", "O2": "1 W at 1.95 Å and 3 Nd (1 at 2.52, 1 at 2.54 and 1 at 2.74 Å)"}, "shortest_distances_of_other_pairs_Å": {"Nd–W": 3.7, "Nd–Nd": 3.71}, "lowest_mixture_of_other_formulas": [{"formula": "Nd2O3", "space_group": "Ia-3", "share_of_atoms": 0.526, "formation_energy_eV_per_atom": -3.616, "structure_is_from": "the Materials Project"}, {"formula": "Nd2WO6", "space_group": "C2/c", "share_of_atoms": 0.474, "formation_energy_eV_per_atom": -3.225, "structure_is_from": "the Materials Project"}], "energy_above_that_mixture_meV_per_atom": -10}, "measured": ["Measured on Nd6WO12 (phase not stated): formation enthalpy -6466 kJ/mol, or -3.5271 eV/atom.", "Measured on Nd6WO12 (phase not stated): formation enthalpy -6466 kJ/mol."], "structure": {"cell": {"a": 10.142, "c": 9.729}, "sites": [["Nd", "18f", 0.0464, 0.2571, 0.6453], ["W", "3a", 0, 0, 0], ["O", "18f", 0.0368, 0.2259, 0.4031], ["O", "18f", 0.0396, 0.1777, 0.8918]], "relaxed_in": "r²SCAN", "before_relaxation": {"source": "a calculated one from the Alexandria database", "space_group": "R-3", "cell": {"a": 10.212, "c": 9.787}, "sites": [["Nd", "18f", 0.045, 0.2559, 0.6448], ["W", "3a", 0, 0, 0], ["O", "18f", 0.0359, 0.2254, 0.4027], ["O", "18f", 0.0381, 0.179, 0.8909]]}}, "notes_on_the_results": {"notes": ["Through its 7 O, Nd shares edges with 8 Nd and 1 W, and corners with 2 Nd and 1 W. Through its 6 O, W shares edges with 6 Nd, and corners with 6 Nd.", "The relaxed crystal is itself among the listed phases, one built by analogy with a form of La₆WO₁₂.", "No moments survive from a start with parallel spins.", "The band gap is indirect, from a point near k = (0.5, −0.42, 0.17) to the zone-boundary point k = (0.5, 0.5, 0). The least direct gap lies at a point near k = (0.51, 0.27, 0.02). Here k is in the reciprocal axes of the conventional cell.", "In VASP's r²SCAN, the gap with spin–orbit coupling is 3.26 eV, against 3.38 eV without it. Its band edges weren't searched for again with spin–orbit coupling, so its gap with that may be too wide."]}, "run_times": {"relaxation_and_ground_state": ["The learned potential PET-OMat, first guess at the structure, which DFT may not use (19 atoms): 9 s on 4 vCPUs (Intel Xeon).", "Our DFT code, r²SCAN single point (19 atoms, 54 k-points, spin-polarised): 30 s on 4 vCPUs (Intel Xeon).", "Our DFT code, r²SCAN single point (19 atoms, 162 k-points): 4 s on 16 vCPUs (AMD EPYC).", "Our DFT code, r²SCAN relaxation (19 atoms, 54 k-points, 6 steps): 20 s on 16 vCPUs (Intel Xeon).", "Our DFT code, r²SCAN single point with band energies, 2 runs (19 atoms, 54 k-points): 10 s (bands at 37 k-points) and 12 s (bands at 34 k-points) on 16 vCPUs (Intel Xeon).", "Our DFT code, r²SCAN single point with band energies (19 atoms, 54 k-points, bands at 15 k-points): 27 s on 4 vCPUs (Intel Xeon)."]}}